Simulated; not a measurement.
{"series": "Ti(CH3)Cl3* → Ti(CH2)Cl3* + H* on C54-TiSi₂(111)", "what_changes": "the layer that covers the face", "about": "These values are gathered from the members' own records, and the series may have further members that aren't given here. A pair of members is compared in the methods that have both. The methods disagree on it if two put it in opposite orders, each by more than any stated margin, and it's otherwise too close to tell if one is within that margin. Signs are counted likewise. A percentage is null where the mean size is within the margin. Agreement between methods doesn't show that they're right.", "quantities": [{"quantity": "the top above the free molecule, in eV", "methods_and_checks": ["Plane-wave PAW DFT. rev-vdW-DF2 made the structures and vibrations, from starts that learned potentials proposed, and r²SCAN+rVV10, optB88-vdW and RPBE are single points on those structures. optB88-vdW is close kin to rev-vdW-DF2, so their agreement shows little. RPBE has no dispersion, so it binds large fragments too weakly, to the slab and to each other. A star marks what is adsorbed. Energies are electronic, with no zero-point energy unless they say so. PET-MAD ran with D3 dispersion. A covered cell keeps its whole layer, and no barrier to getting through that is counted. Against 15 barriers of small molecules on Ru, Rh, Ir and NiAl, derived from measurements (three are those of functionals that match molecular beams, one of them RPBE), the mean absolute error was 0.41 eV (46% of the mean size) in rev-vdW-DF2, 0.50 (55%) in r²SCAN+rVV10, 0.35 (39%) in optB88-vdW and 0.16 (18%) in RPBE. On average rev-vdW-DF2 put the 7 from the gas 0.56 eV (77%) too low, the 5 splittings on the surface 0.29 eV (31%) too low and the 3 recombinations 0.28 eV (22%) too high. In rev-vdW-DF2, 29 differences between them of over 0.2 eV (0.87 on average) were 58% off, and 86% had the right sign. So rev-vdW-DF2 missed our pass mark (0.2 eV and 25%, with differences under 50% off and 85% right in sign). RPBE met it. Trends between faces are barely tested. No measured case had a halogen, a precursor or a large ligand, or was on Mo or a silicide. That check is of clean faces. Among spectators only two values were checked, water's binding among O on Ru and CO's barrier to burning among O on Rh (with 0.44 of a layer, against the measured 0.5), and the mean absolute error was 0.18 eV (20% of the mean size) in rev-vdW-DF2, 0.33 (37%) in r²SCAN+rVV10, 0.18 (21%) in optB88-vdW and 0.27 (30%) in RPBE. These are too few for a pass."], "members": [{"member": "none", "rev-vdW-DF2": -0.13, "r²SCAN+rVV10": -0.12, "optB88-vdW": -0.06, "RPBE": 1.32}, {"member": "N(CH3)2*, 5 in the cell, or 3.7 a nm²", "note": "Its own record lists doubts.", "rev-vdW-DF2": 0.79, "r²SCAN+rVV10": 0.68, "optB88-vdW": 0.68, "RPBE": 2.8}, {"member": "I*, 8 in the cell, or 5.9 a nm²", "note": "Its own record lists doubts. ", "rev-vdW-DF2": 1.31, "r²SCAN+rVV10": 1.47, "optB88-vdW": 1.31, "RPBE": 3.14}, {"member": "CH3*, 12 in the cell, or 8.8 a nm²", "note": "Its own record lists doubts. ", "rev-vdW-DF2": 1.71, "r²SCAN+rVV10": 1.61, "optB88-vdW": 1.75, "RPBE": 3.97}, {"member": "Si*, 12 in the cell, or 8.8 a nm²", "note": "On the lowest proposed path DFT couldn't converge this step's saddle, so the barrier is only an estimate, which may be too high or too low. Its own record lists doubts.", "r²SCAN+rVV10": 0.5, "optB88-vdW": 0.33, "RPBE": 1.46}, {"member": "Cl*, 14 in the cell, or 10.3 a nm²", "note": "Its own record lists doubts. ", "r²SCAN+rVV10": 1.58, "optB88-vdW": 1.26, "RPBE": 2.84}, {"member": "H*, 24 in the cell, or 17.6 a nm²", "note": "Its own record lists doubts. ", "rev-vdW-DF2": 0.74, "r²SCAN+rVV10": 0.73, "optB88-vdW": 0.93, "RPBE": 2.82}, {"member": "Ti*, 24 in the cell, or 17.6 a nm²", "note": "Its own record lists doubts.", "rev-vdW-DF2": -5.13, "r²SCAN+rVV10": -5.3, "optB88-vdW": -5.06, "RPBE": -3.21}]}]}